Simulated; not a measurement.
{"material": "amorphous Si₆₄Al₃₆ oxide", "family": "silicate glasses and oxynitrides", "design": {"base": "Si", "second": "Al", "second_percent": 36, "third": null, "third_percent": 0, "fourth": null, "fourth_percent": 0, "nitrogen": 0}, "nominal_atomic_percent": {"Al": 12.77, "O": 64.54, "Si": 22.7}, "method": "One cell of this glass, which learned potentials quenched from the melt and DFT then relaxed. One cell's values scatter about the glass's. Springs kept the hot anions from pairing. So fast a quench leaves more disorder than a real glass has, and the composition may really crystallise or unmix. VASP then calculated the cells in r²SCAN+rVV10 at one k-point, without spin. A learned potential proposes how the ions follow a strain or a field, and directions in which it slides are pinned. That can leave one cell's modulus a fifth too high. The moduli are Voigt's averages, an upper bound. Neighbours are counted within 1.32 times the cation's usual distance to its three nearest anions, and their means are over the cations. The mean bond length averages each kind of bond's median. The formation energy is from the elements' crystals and molecules, with no correction. The electrons' responses are plain r²SCAN's. The spectrum is of independent electrons on a finer mesh, with the empty bands raised by HSE06's shift. Tauc's line is fitted where α is 30,000 to 200,000 per cm, and no gap is given where it ends well below the cells' lowest transitions. The index is at 633 nm, from ε∞ in a finite field, with that spectrum's dispersion.", "check_against_measurements": {"summary": "Against measurements on dense films and bulk glasses of oxides and oxynitrides, this method's mean error, and its root-mean-square error in a change, were: density 1% low and 5% (45 cases); Young's modulus 18% low and 21% (29 cases); index 1% high and 3% (34 cases); dielectric constant κ 3% low and 37% (76 cases); Tauc gap 13% low and 23% (31 cases, and 1 with no value). Over amorphous materials of all sorts, they were 1% high and 2% for 50 bond lengths, and 1% high and 13% for 53 coordination numbers. No formation energy or thermal conductivity was compared.", "properties": {"density": {"bar": "met", "least_change_taken_as_resolved": "12%"}, "Young's modulus": {"bar": "missed, with an error in a change of 21% (23% among films), against a bar of 11% and 64% for predicting no change", "least_change_taken_as_resolved": "26%"}, "refractive index": {"bar": "missed, with an error in a change of 4.1% among films, against a bar of 3.5% and 19% for predicting no change", "least_change_taken_as_resolved": "7%"}, "dielectric constant κ": {"bar": "missed, with an error in a change of 37% (45% among films), against a bar of 15% and 90% for predicting no change", "least_change_taken_as_resolved": "45%"}, "Tauc gap": {"bar": "missed, with an error in a change of 23%, against a bar of 9% and 39% for predicting no change", "least_change_taken_as_resolved": "26%"}, "mean bond length": {"bar": "missed, with an error in a change of 2.7% among films, against a bar of 2% and 22% for predicting no change", "least_change_taken_as_resolved": "4%"}, "mean coordination number": {"bar": "missed, with an error in a change of 13% (15% among films), against a bar of 10% and 69% for predicting no change", "least_change_taken_as_resolved": "17%"}}}, "atoms_in_the_cell": {"Al": 14, "O": 67, "Si": 23}, "density_g_per_cm3": 2.372, "youngs_modulus_gpa": 79.777, "mean_coordination": 4.108, "mean_bond_length_angstrom": 1.667, "formation_energy_ev_per_atom": -3.013, "static_dielectric_constant": 5.009, "refractive_index": 1.506, "tauc_gap_ev": 6.58, "bulk_modulus_gpa": 51.712, "shear_modulus_gpa": 32.094, "electronic_dielectric_constant": 2.242, "hse06_gap_between_levels_at_gamma_ev": 6.122, "failures": [], "structure_from_the_learned_potential": {"cubic_cell_side_angstrom": 11.382, "positions_angstrom": {"Al": [[0.721, 4.808, 4.762], [0.332, 7.459, 5.324], [11.32, 9.863, 11.072], [7.042, 3.539, 6.917], [8.936, 7.986, 11.069], [8.902, 8.996, 4.761], [5.743, 7.921, 9.417], [9.873, 10.172, 7.442], [2.139, 6.709, 7.325], [0.874, 1.845, 6.079], [9.748, 1.849, 2.173], [0.184, 4.735, 7.402], [7.173, 3.234, 10.207], [5.815, 9.274, 6.164]], "O": [[6.089, 3.607, 3.249], [1.871, 4.021, 3.769], [3.958, 3.576, 5.311], [1.999, 8.885, 10.82], [2.185, 1.672, 4.987], [7.938, 5.4, 3.614], [6.359, 10.856, 6.122], [1.758, 6.179, 11.01], [2.191, 10.705, 6.174], [0.899, 0.945, 7.789], [8.636, 9.681, 3.237], [1.579, 7.861, 1.684], [10.737, 10.255, 1.283], [1.356, 3.639, 10.647], [0.782, 3.565, 6.311], [8.117, 1.051, 4.917], [4.215, 9.019, 5.656], [2.565, 10.403, 8.732], [9.111, 3.046, 3.201], [1.207, 6.708, 3.963], [9.01, 6.652, 0.829], [10.133, 7.918, 5.147], [6.401, 1.99, 6.698], [10.41, 4.876, 4.507], [8.497, 0.54, 1.444], [8.182, 3.902, 5.68], [2.733, 7.706, 8.607], [5.836, 8.558, 1.64], [5.543, 3.536, 9.83], [9.718, 0.297, 8.304], [10.854, 2.301, 0.914], [4.525, 9.046, 9.887], [6.248, 8.387, 7.734], [7.413, 1.607, 10.695], [5.598, 5.581, 4.919], [5.669, 1.159, 4.228], [7.395, 8.393, 5.603], [10.367, 8.625, 10.401], [8.4, 9.386, 0.86], [3.434, 4.766, 9.378], [0.661, 6.017, 6.285], [7.882, 4.228, 0.054], [10.057, 0.38, 3.229], [5.743, 6.028, 2.273], [0.174, 9.787, 7.633], [7.756, 3.96, 8.559], [5.414, 4.491, 7.336], [10.773, 2.381, 9.622], [10.021, 4.83, 7.959], [6.314, 10.791, 0.322], [3.79, 2.381, 2.951], [6.021, 1.608, 1.626], [2.1, 9.19, 3.954], [10.438, 4.612, 11.108], [0.258, 11.296, 10.152], [7.051, 8.331, 10.6], [9.532, 10.445, 5.667], [10.711, 1.37, 5.555], [3.429, 5.928, 6.491], [1.754, 8.154, 6.201], [3.908, 7.205, 0.568], [1.255, 5.459, 8.568], [5.607, 6.22, 9.34], [3.759, 7.427, 3.113], [7.916, 6.337, 7.359], [8.721, 6.162, 9.84], [8.87, 8.807, 7.81]], "Si": [[9.612, 0.51, 4.834], [9.309, 10.457, 1.998], [2.169, 7.75, 3.178], [7.026, 0.836, 0.638], [6.354, 5.163, 3.512], [2.667, 9.321, 5.481], [2.323, 7.495, 0.312], [1.964, 4.972, 9.963], [2.909, 2.883, 4.232], [1.45, 10.73, 7.617], [4.998, 4.779, 9.03], [2.992, 9.026, 9.448], [8.644, 5.36, 8.43], [4.519, 4.928, 5.951], [5.395, 2.177, 3.007], [7.747, 7.915, 7.161], [10.996, 0.887, 9.055], [4.842, 7.295, 1.908], [9.007, 5.34, 11.313], [8.946, 4.26, 4.276], [6.617, 0.929, 5.527], [6.784, 9.286, 0.557], [11.196, 3.183, 11.005]]}}, "structure_relaxed_by_dft": {"cubic_cell_side_angstrom": 11.364, "positions_angstrom": {"Al": [[0.735, 4.827, 4.75], [0.324, 7.454, 5.335], [11.355, 9.816, 11.047], [7.035, 3.53, 6.913], [8.932, 7.977, 11.026], [8.88, 8.977, 4.746], [5.732, 7.915, 9.4], [9.844, 10.149, 7.436], [2.13, 6.699, 7.325], [0.879, 1.843, 6.064], [9.727, 1.836, 2.177], [0.186, 4.723, 7.389], [7.167, 3.233, 10.197], [5.799, 9.25, 6.149]], "O": [[6.097, 3.603, 3.267], [1.89, 4.042, 3.759], [3.965, 3.565, 5.306], [1.964, 8.877, 10.804], [2.18, 1.673, 4.958], [7.935, 5.41, 3.611], [6.348, 10.828, 6.112], [1.735, 6.163, 10.995], [2.173, 10.7, 6.16], [0.883, 0.952, 7.78], [8.623, 9.663, 3.221], [1.554, 7.84, 1.686], [10.747, 10.214, 1.276], [1.358, 3.62, 10.631], [0.796, 3.563, 6.295], [8.102, 1.046, 4.906], [4.2, 9.007, 5.636], [2.559, 10.392, 8.714], [9.08, 3.04, 3.191], [1.201, 6.692, 3.975], [9.001, 6.663, 0.831], [10.103, 7.898, 5.155], [6.383, 1.986, 6.689], [10.404, 4.855, 4.498], [8.5, 0.537, 1.438], [8.162, 3.9, 5.671], [2.73, 7.693, 8.606], [5.831, 8.538, 1.632], [5.535, 3.522, 9.821], [9.682, 0.287, 8.306], [10.838, 2.298, 0.929], [4.517, 9.041, 9.886], [6.222, 8.361, 7.711], [7.428, 1.603, 10.662], [5.589, 5.592, 4.913], [5.659, 1.149, 4.212], [7.371, 8.373, 5.579], [10.368, 8.609, 10.364], [8.398, 9.375, 0.845], [3.433, 4.759, 9.367], [0.656, 6.013, 6.284], [7.864, 4.231, 0.062], [10.049, 0.375, 3.227], [5.723, 6.007, 2.262], [0.164, 9.773, 7.619], [7.739, 3.957, 8.553], [5.412, 4.487, 7.328], [10.742, 2.373, 9.618], [10.009, 4.813, 7.954], [6.31, 10.778, 0.329], [3.799, 2.394, 2.929], [6.044, 1.628, 1.616], [2.069, 9.179, 3.948], [10.421, 4.607, 11.091], [0.266, 11.266, 10.132], [7.05, 8.321, 10.569], [9.509, 10.42, 5.66], [10.695, 1.366, 5.554], [3.416, 5.918, 6.484], [1.747, 8.147, 6.204], [3.886, 7.199, 0.56], [1.258, 5.443, 8.553], [5.607, 6.211, 9.336], [3.744, 7.423, 3.104], [7.901, 6.316, 7.337], [8.709, 6.164, 9.827], [8.839, 8.788, 7.798]], "Si": [[9.598, 0.504, 4.831], [9.313, 10.426, 1.979], [2.153, 7.737, 3.177], [7.034, 0.838, 0.627], [6.348, 5.165, 3.51], [2.651, 9.315, 5.472], [2.298, 7.48, 0.313], [1.961, 4.958, 9.949], [2.916, 2.888, 4.216], [1.439, 10.721, 7.607], [4.996, 4.771, 9.018], [2.983, 9.02, 9.44], [8.633, 5.352, 8.419], [4.515, 4.926, 5.944], [5.403, 2.179, 2.997], [7.724, 7.892, 7.137], [10.967, 0.878, 9.05], [4.826, 7.28, 1.897], [8.995, 5.343, 11.306], [8.933, 4.256, 4.269], [6.602, 0.922, 5.518], [6.781, 9.269, 0.551], [11.177, 3.176, 10.997]]}}, "run_times": ["melt and quench on the learned potential PET-MAD-S 1.6 (with VASP's single points, to correct its pressure), 4 runs (96 to 104 atoms): 6,552 to 7,646 s each on 4 vCPUs (AMD EPYC).", "r²SCAN+rVV10 relaxation in VASP, 6 runs (96 to 104 atoms): 175 to 389 s each on 16 vCPUs (AMD EPYC, Intel Xeon).", "r²SCAN response to a field in VASP, 4 runs (96 to 104 atoms): 804 to 1,397 s each on 16 vCPUs (AMD EPYC, Intel Xeon).", "r²SCAN response to a field in VASP (again, by damped steps, as the Born charges had missed their sum rule), 3 runs (96 to 104 atoms): 1,145 to 2,626 s each on 16 vCPUs (AMD EPYC).", "r²SCAN+rVV10 force constants in VASP, 4 runs (96 to 104 atoms): 423 to 732 s each on 16 vCPUs (AMD EPYC, Intel Xeon).", "r²SCAN+rVV10 elastic constants in VASP, 6 runs (96 to 104 atoms): 600 to 1,135 s each on 16 vCPUs (AMD EPYC, Intel Xeon).", "HSE06 levels in VASP, 4 runs (96 to 104 atoms): 95 to 136 s each on 16 vCPUs (AMD EPYC).", "r²SCAN optical spectrum in VASP, 4 runs (96 to 104 atoms): 308 to 836 s each on 16 vCPUs (AMD EPYC).", "melt and quench on the learned potential PET-MAD-S 1.6, 2 runs (99 atoms): 3,842 to 4,016 s each on 4 vCPUs (AMD EPYC, Intel Xeon)."]}